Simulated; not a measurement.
{"formula": "Fr2AgMoCl6", "space_group": "Fm-3m", "property": "altermagnetism and spin splitting", "method": {"name": "r²SCAN+U+rVV10 (U = 2.7 eV on Mo)", "program": "dft", "known_error": "Its classing of a given order agreed with a second analysis for all 137 antiferromagnets in our tests, so it is as sure as the calculated order and structure."}, "notes": ["The values leave out spin–orbit coupling.", "The remaining notes are on the crystal's structure and ground state.", "Nearly all the compounds of Fr from which the hull is built are copies of like elements' compounds, so a missing competing phase is likelier than usual.", "r²SCAN+U+rVV10 can choose the wrong magnetic order, or give one to a crystal that really has none."], "caution": "The crystal's structure or ground state is in some doubt; see the notes after the results.", "values": {"is_altermagnet": false, "largest_spin_moment_within_a_sphere_μB": 2.17}, "structure": {"cell": {"a": 10.392}, "sites": [["Fr", "8c", 0.25, 0.25, 0.25], ["Ag", "4a", 0, 0, 0], ["Mo", "4b", 0.5, 0.5, 0.5], ["Cl", "24e", 0.261, 0, 0]], "relaxed_in": "r²SCAN+U+rVV10 (U = 2.7 eV on Mo)", "starting_structure": "a guess, made by putting other elements into another crystal's structure, with its cell estimated from like compounds, by learned potentials and a fit to DFT's volumes"}, "ground_state": {"method": "r²SCAN+U+rVV10", "program": "dft", "energy_above_hull_meV_per_atom": 0, "magnetic_order": "antiferromagnetic"}, "notes_on_the_results": {"notes": ["In the calculated order, spins are opposed in 2/3 of the Mo–Mo pairs at 7.35 Å and in none at 10.39 Å. The real crystal's pattern can be another.", "It isn't an altermagnet, since a translation takes one spin's atoms to the other's, which makes the two spins' bands the same at every k-point. None of the orders that were searched is one.", "The remaining notes are on the crystal's structure and ground state.", "The gap in r²SCAN+U+rVV10 may be too narrow, but a U on Mo or W can also open a gap in a crystal that is really a metal."]}}